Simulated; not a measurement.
{"formula": "SrCuO2", "space_group": "P4/mmm", "property": "phonon spectrum", "method": {"name": "harmonic phonons by finite displacements in r²SCAN", "program": "The DFT code for the forces and phonopy 4.13 for the interpolation, with our own scripts for the force constants and sums", "known_error": "In our tests on crystals that r²SCAN makes magnetic metals, the highest optical frequency at Γ, without any longitudinal shift, was typically 4% from the measured one and at worst 19% (12 crystals), but it gave a stable ferromagnet (hcp Co) a large imaginary mode in two programs."}, "notes": ["The force constants are from frozen waves at 7 distinct wavevectors, on a superlattice that is at least 11 Å across.", "In its magnetic state the force constants repeat in a cell 2 times the primitive one, in which modes are counted.", "The electrons are smeared by 0.15 eV, which weakens any anomaly that comes from the Fermi surface.", "The modes are counted in a larger cell than the crystal's primitive one, and each wave holds several of the crystal's own. So Γ, the zone's boundary and a wave that doubles the cell are here the larger cell's, and no frequency counts as the crystal's value at one of those.", "The sums over the modes are given whether or not the crystal survives to each temperature, and leave out anharmonicity, thermal expansion, the electrons' part and the spins' part.", "The k-points can move a metal's low modes far: in our tests a denser mesh raised one by half in one metal, and made a large imaginary one real in another.", "The spectrum is that of this magnetic state, and weak moments that the real metal lacks could hide an instability.", "An instability that the Fermi surface causes between the calculated wavevectors could be missed, as could a weak one to a uniform strain.", "The Debye temperature is that of a Debye spectrum with the same mean frequency, and can lie far from the usual one, which rests on the sound waves.", "Wavevectors q are in the reciprocal axes of the conventional cell.", "The remaining notes are on the crystal's structure and ground state.", "Without a U, r²SCAN can turn an insulating oxide or halide with moments into a metal.", "r²SCAN can give a metal moments that are too large, or that the real one lacks, and can choose the wrong order."], "caution": "Some of these results are doubtful; see the notes after them.", "structure": {"cell": {"a": 3.909, "c": 3.445}, "sites": [["Sr", "1a", 0, 0, 0], ["Cu", "1d", 0.5, 0.5, 0.5], ["O", "2e", 0, 0.5, 0.5]], "relaxed_in": "r²SCAN", "starting_structure": "a calculated one from the Open Quantum Materials Database"}, "values": {"has_imaginary_modes": false, "highest_frequency_cm-1": 549, "dispersion_in_the_larger_cell_cm-1": {"(ζ, 0, 0)": {"ζ = 0": [0, 0, 0, 122, 128, 128, 129, 129, 155, 181, 181, 186, 218, 274, 287, 337, 337, 355, 355, 390, 511, 511, 515, 515], "ζ = 1/8*": [30, 52, 70, 111, 128, 136, 143, 144, 155, 180, 189, 191, 218, 272, 286, 338, 352, 354, 354, 383, 500, 506, 506, 510], "ζ = 1/4*": [59, 93, 104, 127, 130, 152, 154, 162, 167, 179, 196, 216, 226, 268, 283, 337, 353, 353, 363, 384, 474, 482, 494, 500], "ζ = 3/8*": [84, 100, 116, 126, 147, 171, 172, 174, 176, 182, 199, 244, 254, 266, 285, 333, 340, 351, 352, 410, 446, 458, 486, 494], "ζ = 1/2": [96, 98, 122, 125, 143, 170, 181, 183, 185, 186, 199, 257, 267, 270, 289, 327, 329, 351, 352, 420, 433, 447, 483, 492]}, "(ζ, ζ, 0)": {"ζ = 0": [0, 0, 0, 122, 128, 128, 129, 129, 155, 181, 181, 186, 218, 274, 287, 337, 337, 355, 355, 390, 511, 511, 515, 515], "ζ = 1/8*": [42, 45, 107, 108, 133, 138, 148, 154, 156, 188, 192, 192, 219, 269, 284, 326, 341, 366, 375, 376, 467, 472, 523, 529], "ζ = 1/4*": [83, 100, 110, 142, 155, 155, 165, 175, 180, 206, 223, 223, 241, 257, 274, 299, 304, 334, 379, 386, 388, 437, 535, 548], "ζ = 3/8*": [111, 135, 137, 151, 153, 167, 173, 181, 217, 220, 237, 249, 263, 266, 270, 272, 283, 284, 341, 353, 402, 469, 522, 535], "ζ = 1/2": [118, 148, 148, 154, 154, 170, 185, 185, 201, 220, 220, 234, 258, 258, 277, 277, 296, 296, 351, 362, 408, 475, 507, 516]}, "(0, 0, ζ)": {"ζ = 0": [0, 0, 0, 122, 128, 128, 129, 129, 155, 181, 181, 186, 218, 274, 287, 337, 337, 355, 355, 390, 511, 511, 515, 515], "ζ = 1/16*": [19, 19, 35, 116, 116, 121, 140, 140, 158, 180, 180, 192, 215, 284, 285, 338, 338, 354, 354, 391, 512, 512, 515, 515], "ζ = 1/8*": [37, 37, 66, 102, 102, 119, 150, 150, 165, 177, 177, 205, 207, 277, 310, 340, 340, 352, 352, 391, 512, 512, 514, 514], "ζ = 3/16*": [54, 54, 87, 87, 90, 115, 159, 159, 172, 173, 173, 194, 226, 264, 341, 343, 343, 350, 350, 384, 512, 512, 514, 514], "ζ = 1/4": [71, 71, 71, 71, 106, 106, 167, 167, 167, 167, 182, 182, 246, 247, 346, 346, 346, 346, 367, 368, 513, 513, 513, 513]}}, "density_of_states": {"bin_width_cm-1": 40, "percent_of_modes": [0, 1, 8, 15, 15, 9, 13, 8, 8, 6, 5, 3, 4, 5]}, "mean_frequency_cm-1": 264, "mean_frequency_by_element_cm-1": {"Sr": 151, "Cu": 211, "O": 348}, "debye_temperature_of_the_mean_frequency_K": 507, "widest_gap_cm-1": 0, "zero_point_energy_meV_per_atom": 49.2, "vibrational_free_energy_meV_per_atom": {"50 K": 49, "100 K": 47, "200 K": 36, "298 K": 16, "600 K": -86, "1000 K": -279}, "vibrational_entropy_J_per_K_mol_atoms": {"50 K": 1.2, "100 K": 5.7, "200 K": 15.8, "298 K": 23.8, "600 K": 39.8, "1000 K": 52.2}, "isochoric_heat_capacity_J_per_K_mol_atoms": {"50 K": 3.3, "100 K": 10.4, "200 K": 18.3, "298 K": 21.4, "600 K": 24.0, "1000 K": 24.6}, "isochoric_specific_heat_at_298_K_J_per_g_K": 0.468, "mean_on_site_force_constant_N_per_m": {"Sr": 128, "Cu": 198, "O": 125}, "rms_displacement_along_one_axis_at_298_K_Å": {"Sr": 0.072, "Cu": 0.069, "O": 0.084}, "rms_displacement_along_one_axis_at_0_K_Å": {"Sr": 0.037, "Cu": 0.039, "O": 0.059}, "rms_displacement_by_axis_at_298_K_Å": {"Sr": {"c": 0.071, "perpendicular to c": 0.072}, "Cu": {"c": 0.084, "perpendicular to c": 0.061}, "O": {"c": 0.098, "perpendicular to c": 0.075}}}, "ground_state": {"method": "r²SCAN", "program": "dft", "energy_above_hull_meV_per_atom": 9, "magnetic_order": "antiferromagnetic"}, "notes_on_the_results": {"notes": ["At Γ the optical modes are at 122, 128 (×2), 129 (×2), 155, 181 (×2), 186, 218, 274, 287, 337 (×2), 355 (×2), 390, 511 (×2) and 515 (×2) cm⁻¹.", "On the zone's boundary, where a wave doubles the cell, the lowest mode at each point is 71 cm⁻¹ at q = (0, 0, 1/4), 96 cm⁻¹ at q = (1/2, 0, 0), 118 cm⁻¹ at q = (1/2, 1/2, 0), 123 cm⁻¹ at q = (1/2, 0, 1/4) and 151 cm⁻¹ at q = (1/2, 1/2, 1/4). The softest has 49% of its kinetic energy on Sr, 36% on Cu and 15% on O, and moves the atoms mostly perpendicular to c. Sr moves furthest.", "The spectrum has no gap wider than 6 cm⁻¹.", "It's calculated as a metal, without LO–TO splitting, so if the real crystal has a gap, the top of each band of modes may be too low.", "The forces are those of its calculated antiferromagnetic order at 0 K.", "The dispersion's lines are in the reciprocal axes of the conventional cell, and run from Γ up to the wave that doubles the cell in which modes are counted, so each point also has the modes that are folded onto it. A point with * is interpolated, which is least sure for the lowest branches, and can make a real mode imaginary.", "The remaining notes are on the crystal's structure and ground state.", "The crystal lies 9 meV per atom above another structure of this formula, one from the Materials Project in space group Cmcm."]}, "run_times": {"this_property": ["r²SCAN single point, 33 runs (spin-polarised): from 15 s (16 atoms, 512 k-points) to 4.5 min (32 atoms, 256 k-points) on 16 vCPUs (AMD EPYC), summing to 72 min.", "phonopy, phonon spectrum and thermal properties from given force constants (8 atoms): 2 s on 4 vCPUs (AMD EPYC).", "phonopy, phonon density of states from given force constants (8 atoms): 3 s on 4 vCPUs (AMD EPYC).", "phonopy, phonon dispersion from given force constants (8 atoms): 2 s on 4 vCPUs (AMD EPYC).", "Together these used 19 vCPU-hours."]}}